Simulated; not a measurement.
{"formula": "Rb2PdAuO4", "space_group": "Amm2", "property": "refractive index and optical absorption", "method": {"name": "r²SCAN by independent particles, moved to HSE06's gap, without excitons, local fields, phonons or spin–orbit coupling", "program": "dft", "known_error": "We have no test on magnets, and in our tests on 54 other crystals with direct gaps over 1.2 eV, it missed the refractive index measured below the gap by 3% on average."}, "notes": ["Spin–orbit coupling, which is left out, may change the gap and this spectrum.", "The onsets share the error of HSE06's gap. In our one test on a magnet of a 4d or 5d metal HSE06's gap was about 2 eV wider than the measured one, and in 44 magnetic insulators of 3d metals it missed by 0.7 eV on average.", "The remaining notes are on the crystal's structure and ground state.", "r²SCAN can choose the wrong magnetic order, or give one to a crystal that really has none."], "caution": "Some of these results are doubtful; see the notes after them.", "structure": {"cell": {"a": 5.971, "b": 4.704, "c": 12.222}, "sites": [["Rb", "2a", 0, 0, 0], ["Rb", "2b", 0.5, 0, 0.3965], ["Pd", "2a", 0, 0, 0.7003], ["Au", "2b", 0.5, 0, 0.6955], ["O", "4c", 0.2444, 0, 0.5907], ["O", "4c", 0.254, 0, 0.8052]], "relaxed_in": "r²SCAN", "starting_structure": "a calculated one from the Open Quantum Materials Database"}, "values": {"refractive_index_at_long_wavelengths": 2.45, "electronic_permittivity": 6.84, "refractive_index_at_589_nm": 1.27, "refractive_index_at_589_nm_by_polarisation": {"along a": 0.02, "along b": 1.64, "along c": 2.17}, "birefringence_at_long_wavelengths": 2.09, "birefringence_at_589_nm": 2.152, "abbe_number": null, "onset_of_direct_absorption_at_1_per_μm_eV": 1.34, "onset_above_band_gap_eV": 0.12, "onset_of_direct_absorption_at_10_per_μm_eV": 1.39, "direct_absorption_at_589_nm_per_μm": null, "efficiency_of_an_ideal_solar_cell_0.5_μm_thick_by_direct_absorption_percent": 24.6}, "ground_state": {"method": "r²SCAN", "program": "dft", "energy_above_hull_meV_per_atom": 37, "magnetic_order": "ferromagnetic", "kind_of_order_is_decided_in_this_method": false}, "notes_on_the_results": {"notes": ["Every transition is moved up by 1.14 eV, which makes the least direct gap 1.30 eV, as in HSE06. The band gap in HSE06 is 1.22 eV, and without phonons nothing is absorbed between the two.", "The transition across r²SCAN's least direct gap is forbidden or nearly so: its Kane energy 2|p|²/m is under 0.01 eV. No transition at that point up to 3.0 eV higher has a mean Kane energy of 1 eV. But absorption is strong just above that gap, so the transition across the least direct gap doesn't describe the edge.", "Some polarisation reaches 1 per μm at 1.33 eV, and each has done so by 2.18 eV. But they don't all reach it at once until 4.38 eV. By axis, it is first reached at 1.34 eV along a, 1.33 eV along b and 2.18 eV along c.", "Up to 8 eV, the mean ε₂, smoothed by 0.1 eV, has 6 peaks, of which the lowest in energy and the most prominent are 26 at 1.5 eV, 1.4 at 3.1 eV, 5.4 at 5.6 eV and 4.2 at 7.1 eV.", "Light of 589 nm lies above the direct gap, so the index there is the real part of a complex one, which we haven't tested and which can change fast with the wavelength. The mean index rises by 0.2450 from 656 to 486 nm, for an Abbe number of 1.1, which doesn't count, since the crystal absorbs at or near those wavelengths.", "The mean indices, the absorption, its onsets and the efficiency are from n and k averaged over the three principal polarisations, whose permittivities are the eigenvalues of the complex tensor. The electronic permittivity is the mean of those eigenvalues in the static limit, and so needn't be the mean index squared. At 589 nm the three polarisations have indices of 0.02, 1.64 and 2.17, and coefficients 4πk/λ of 41, 0.05 and 0.32 per μm. Where the polarisations differ much, a real film or powder can be far from their mean, depending on its grains' size and orientation. For the first polarisation, ε₁ is negative, and a flat face would reflect 99% of the light, so the coefficient says how fast light dies away inside the crystal, and not how much of a beam is absorbed. No mean absorption is given at that wavelength, since at least one polarisation both absorbs and has a negative ε₁, with a reflectance of over 90%, so its coefficient is no fair measure of its absorption. Strong transitions at lower photon energies push at least one polarisation's ε₁ near or below zero there. Local fields and those transitions' lifetimes would move and weaken that resonance, so the values at this wavelength are only rough.", "Sunlight (AM1.5G) offers 39.0 mA/cm² above the band gap of 1.22 eV, of which a film 500 nm thick on a mirror, with no reflection at its front, absorbs 29.1 by direct transitions. With only the radiative loss of a perfect absorber with that gap, a film's efficiency would be 24.6%. That is as uncertain as the absorption near the edge.", "At photon energies where a polarisation has a negative ε₁ and an ε₂ under 0.05, it reflects light and hardly absorbs it, so its k counts as zero in the absorption, the onsets and the efficiency. That holds for a uniform film, and for these smeared lines, which have no far tails. Lines with tails could absorb much of that light, and so could a film of very fine grains, unless all three ε₁ are negative. Counting that k would raise the efficiency from 24.6 to 29.6%. Part of the solar current comes from photon energies at which a polarisation has a negative ε₁, and a flat face would reflect over 90% of its light. Leaving those k out would lower the efficiency from 24.6 to 18.5%.", "The shift exceeds the gap that it corrects, so the strength of the absorption near the edge is uncertain. Where that absorption is strong, the index is uncertain too, even at long wavelengths. In a magnet one shift for all transitions is crude, and those within an ion's own shell, which colour many such crystals, are missing. Its magnetic order, with its orbitals, has less symmetry than the given structure, and so adds to any difference between polarisations. Domains, or warmth, would average that part out. If p, d or f levels of Au form a band edge, spin–orbit coupling mixes them, which can brighten a weak or forbidden transition, though not one that parity forbids, and can shrink the spread between polarisations.", "HSE06 can hold up moments and open a false gap in a compound of a 4d or 5d metal that is really a metal, as many ruthenates and molybdates are.", "The remaining notes are on the crystal's structure and ground state.", "The magnetic order is undecided, since an order that lay near or below parallel spins in rougher runs has no final run on this structure.", "A distortion to a lower symmetry shifts atoms by up to 0.05 Å, which is averaged out in the structure that is given.", "Without a U, the gap in r²SCAN of a compound with moments on an open d shell can be several times too narrow."]}, "run_times": {"this_property": ["HSE06 single point with band energies (16 atoms, 24 k-points, bands at 9 k-points, spin-polarised): 95 s on 16 vCPUs (Intel Xeon).", "r²SCAN single point with independent-particle optics (16 atoms, 108 k-points, 155 bands, k·p interpolation between the k-points, spin-polarised): 2.4 min on 16 vCPUs (Intel Xeon).", "r²SCAN single point with independent-particle optics (16 atoms, 108 k-points, 1 k-point for the optics, 30 empty bands, spin-polarised): 93 s on 16 vCPUs (Intel Xeon).", "Together these used 88 vCPU-minutes."]}}